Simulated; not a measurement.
{"formula": "Ba3GdInS6", "space_group": "R-3c", "property": "lattice thermal conductivity", "of": {"temperature_K": 600}, "method": {"name": "the phonons' Boltzmann equation with three-phonon, four-phonon and isotope scattering but none by spins, and wave-like tunnelling between branches, on forces from r²SCAN+rVV10", "program": "The DFT code, phono3py 4.13 and FourPhonon 1.3, with our own scripts for the force constants", "known_error": "In our test of r²SCAN near 300 K on 7 crystals with such strongly damped phonons, it was typically a factor of 1.4 from the measured value, and mostly too low. None of those was a metal or a magnet, or held hydrogen."}, "notes": ["The conductivity is a mean over directions, for the perfect lattice as it is at 0 K, whether or not that survives to this temperature.", "The force constants were fitted to the forces in 64 randomly displaced supercells, with Born charges found by perturbation theory with PBEsol, on the crystal as relaxed in that.", "The forces are those of the ferromagnetic state that was calculated, at 0 K. Heat that the spins carry is left out, and so is their scattering of phonons. That scattering would lower the lattice's part, above all where the spins are disordered. In our test at 300 K, MnF₂, MnO and MnTe, and NiO and Fe₂O₃ with a U, came out at 0.7 to 1.4 times their measured conductivities, but Cr₂O₃ at 3.4 times.", "The strongest bonds set the cubic forces' share, which says little of a loosely held atom.", "The carriers' medians are weighted by the heat that each mode carries, and that of the free path needn't be the product of the other two. These medians follow whichever modes still carry the heat, so more scattering can raise them.", "Branches are counted from the lowest at each wavevector.", "The phonons' mesh has 375 wavevectors, and a listed mode's share of the heat is that of all its equivalent wavevectors together. The modes nearest Γ also stand for the longer waves that the mesh misses, so their shares, and those of the lowest frequencies, depend on the mesh.", "Tunnelling between branches is in the conductivity, and is left out of the shares of the heat and of the medians.", "The heat capacity and the diffusivity too are the vibrations' alone.", "Wavevectors q are in the reciprocal axes of the conventional cell.", "The remaining notes are on the crystal's structure and ground state.", "The gap in r²SCAN+rVV10 is typically 20 to 30% too narrow, by our tests.", "r²SCAN+rVV10 can choose the wrong magnetic order, or give one to a crystal that really has none."], "caution": "Some of these results are doubtful; see the notes after them.", "structure": {"cell": {"a": 12.107, "c": 13.84}, "sites": [["Ba", "18e", 0.3805, 0, 0.25], ["Gd", "6a", 0, 0, 0.25], ["In", "6b", 0, 0, 0], ["S", "36f", 0.0274, 0.1841, 0.3836]], "relaxed_in": "r²SCAN+rVV10", "starting_structure": "a measured one from the Crystallography Open Database"}, "values": {"conductivity_W_per_m_K": 1.1, "conductivity_by_axis_W_per_m_K": {"a": 0.93, "b": 0.93, "c": 1.3}, "isotopically_pure_conductivity_W_per_m_K": 1.1, "conductivity_in_100_nm_grains_W_per_m_K": 0.87, "conductivity_by_axis_within_one_100_nm_grain_W_per_m_K": {"a": 0.77, "b": 0.77, "c": 1.1}, "frequency_below_which_heat_is_carried_in_100_nm_grains_cm-1": {"50%": 44, "90%": 143}, "percent_of_heat_by_the_lowest_three_branches_in_100_nm_grains": 70, "lattice_thermal_diffusivity_mm2_per_s": 0.69, "isochoric_heat_capacity_MJ_per_m3_K": 1.53, "heat_carriers": {"median_free_path_nm": 17, "median_speed_km_per_s": 2.3, "median_lifetime_ps": 6.2, "percent_of_heat_capacity_that_carries_half_the_heat": 0.49}, "frequency_below_which_heat_is_carried_cm-1": {"50%": 34, "90%": 119}, "percent_of_heat_by_frequency_cm-1": {"0 to 20": 15, "20 to 40": 41, "40 to 60": 22, "60 to 80": 5, "80 to 100": 3, "100 to 120": 3, "120 to 140": 2, "140 to 160": 1, "160 to 180": 1, "180 to 200": 1, "over 200": 5}, "percent_of_heat_by_branch": {"1": 21, "2": 27, "3": 29, "4": 2, "5": 2, "6": 1, "7 to 66": 19}, "modes_that_carry_the_most_heat": [{"branch": 3, "at": "q = (1/5, 0, 0)", "equivalent_wavevectors": 6, "frequency_cm-1": 27, "speed_km_per_s": 4.2, "lifetime_ps": 14, "percent_of_heat": 6.9}, {"branch": 3, "at": "q = (0, 0, 1/5)", "equivalent_wavevectors": 2, "frequency_cm-1": 24, "speed_km_per_s": 4.8, "lifetime_ps": 35, "percent_of_heat": 5.6}, {"branch": 2, "at": "q = (1/5, 0, 0)", "equivalent_wavevectors": 6, "frequency_cm-1": 15, "speed_km_per_s": 2.4, "lifetime_ps": 26, "percent_of_heat": 4.2}, {"branch": 3, "at": "q = (1/5, 0, 1/5)", "equivalent_wavevectors": 6, "frequency_cm-1": 35, "speed_km_per_s": 4.1, "lifetime_ps": 9.5, "percent_of_heat": 3.5}, {"branch": 1, "at": "q = (1/5, 0, 0)", "equivalent_wavevectors": 6, "frequency_cm-1": 15, "speed_km_per_s": 2.3, "lifetime_ps": 23, "percent_of_heat": 3.4}, {"branch": 2, "at": "q = (0, 1/5, 1/5)", "equivalent_wavevectors": 6, "frequency_cm-1": 22, "speed_km_per_s": 2.6, "lifetime_ps": 22, "percent_of_heat": 3.3}, {"branch": 2, "at": "q = (1/5, 0, 1/5)", "equivalent_wavevectors": 6, "frequency_cm-1": 21, "speed_km_per_s": 2.6, "lifetime_ps": 21, "percent_of_heat": 3.2}, {"branch": 3, "at": "q = (0, 1/5, 1/5)", "equivalent_wavevectors": 6, "frequency_cm-1": 33, "speed_km_per_s": 4.0, "lifetime_ps": 8.4, "percent_of_heat": 3.0}], "heat_capacity_weighted_anharmonic_linewidth_percent_of_frequency": 6.1, "cubic_forces_at_classical_thermal_displacements_percent_of_harmonic": 25, "four_phonon_percent_of_heat_carrying_phonons_scattering": 7, "tunnelling_percent_of_conductivity": 24}, "ground_state": {"method": "r²SCAN+rVV10", "program": "dft", "energy_above_hull_meV_per_atom": 0, "magnetic_order": "ferromagnetic", "kind_of_order_is_decided_in_this_method": false}, "notes_on_the_results": {"notes": ["The conductivity would be 6% higher without four-phonon scattering, and unchanged in the relaxation-time approximation.", "Our own correction for the longest sound waves, which phono3py's mesh samples poorly, gives 12% of the conductivity.", "The grains' walls are taken to scatter every phonon. The conductivity in grains includes 0.25 W/(m K) of tunnelling, which was calculated again with the walls' scattering added to the modes' widths. The values by axis within one grain include tunnelling.", "Tunnelling isn't calculated again for the mean values without four-phonon scattering and with one isotope of each element, but is held at 0.25 W/(m K).", "By the fitted force constants, the lowest optical mode at Γ is 61 cm⁻¹, with 51% of its kinetic energy on Gd, 34% on Ba and 15% on S; and the lowest mode of the waves that double the cell, at q = (1/2, 0, 1/2), is 43 cm⁻¹, moving the atoms mostly perpendicular to c, with 50% of its kinetic energy on Ba, 21% on Gd and 19% on S. A mode can be low because its atoms are heavy, so these shares needn't show which atom is held most loosely.", "At 600 K its phonons are strongly damped. Heat then also shifts their frequencies, which is left out, and can change the value by a third or more.", "A separate calculation of its harmonic spectrum, by frozen waves, found no imaginary mode at its own wavevectors.", "The remaining notes are on the crystal's structure and ground state.", "The magnetic order is undecided, since the lowest states are too close to rank with confidence."]}, "run_times": {"this_property": ["Drawing of randomly displaced supercells: 1 s on 4 vCPUs (AMD EPYC).", "r²SCAN+rVV10 single point, 68 runs (spin-polarised): from 17 s (66 atoms, 4 k-points) to 2.0 min (110 atoms, 2×2×2 k-mesh) on 16 vCPUs (AMD EPYC), summing to 56 min.", "PBEsol single point (22 atoms, 3×3×3 k-mesh, spin-polarised): 30 s on 4 vCPUs (AMD EPYC).", "PBEsol single point (22 atoms, 108 k-points, spin-polarised): 16 s on 16 vCPUs (AMD EPYC).", "PBEsol relaxation (22 atoms, 3×3×3 k-mesh, spin-polarised, 5 steps): 15 s on 16 vCPUs (AMD EPYC).", "PBEsol single point with band energies, 2 runs (22 atoms, 108 k-points, spin-polarised): 19 s (bands at 15 k-points) and 27 s (bands at 27 k-points) on 16 vCPUs (AMD EPYC).", "PBEsol DFPT permittivity and Born charges with their ground state (22 atoms, 32 k-points, further k-points of its own for the field's response, spin-polarised): 75 s on 16 vCPUs (AMD EPYC).", "phono3py and FourPhonon, phonon Boltzmann transport with three-phonon scattering and randomly sampled four-phonon processes, after a fit of force constants to given forces (22 atoms, 375 three-phonon q-points): 5.9 min on 16 vCPUs (Intel Xeon).", "Together these used 17 vCPU-hours."]}}